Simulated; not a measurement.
{"formula": "La2Te3", "space_group": "I-42d", "property": "Bader charges", "method": {"name": "r²SCAN+rVV10, with Bader's analysis of the density", "program": "our DFT code", "known_error": "In our tests on over 100 crystals, our DFT code's and VASP's mean charges of an element differed by 0.01 e in the median, and by about 0.3 e at most, in perchlorates, where our DFT code's match a calculation with all the electrons."}, "notes": ["Sites are numbered by element in the order of the structure's list, and are given only where an element's atoms differ by 0.05 e or more.", "A Bader charge is not an oxidation state: in a salt it's usually smaller, and in an alloy it also counts how the atoms share the space.", "Our own script averages the atoms' charges, and gives any maximum of the density on a bond between two like atoms of a non-metal or metalloid to those atoms.", "The values leave out spin–orbit coupling.", "The remaining notes are on the crystal's structure and ground state.", "The gap in r²SCAN+rVV10 is typically 20 to 30% too narrow, by our tests.", "With spin–orbit coupling a gap in r²SCAN+rVV10 is usually too narrow, so it needn't be nearer the real one than the gap without."], "caution": "The crystal's structure or ground state is in some doubt; see the notes after the results.", "structure": {"cell": {"a": 9.643, "c": 29.027}, "sites": [["La", "8c", 0, 0, 0.1672], ["La", "8d", 0.3807, 0.25, 0.125], ["La", "16e", 0.1313, 0.2436, 0.2902], ["Te", "16e", 0.0738, 0.1736, 0.0672], ["Te", "16e", 0.0742, 0.1784, 0.3972], ["Te", "16e", 0.0791, 0.1757, 0.7343]], "relaxed_in": "r²SCAN+rVV10", "starting_structure": "a calculated one from the Materials Project"}, "values": {"mean_charges_e": {"La": 1.7, "Te": -1.14}, "charges_of_unlike_sites_e": {"Te1": -1.17, "Te2": -1.12, "Te3": -1.12}, "mean_basin_volumes_Å3": {"La": 23.0, "Te": 40.7}}, "ground_state": {"method": "r²SCAN+rVV10", "program": "our DFT code", "energy_above_hull_meV_per_atom": 10, "magnetic_order": "none"}, "notes_on_the_results": {"notes": ["The remaining notes are on the crystal's structure and ground state.", "The crystal lies 10 meV per atom above another structure of this formula, one built by analogy with a form of Ce₂Te₃, in space group Pnma.", "The ground state's band edges weren't searched for again with spin–orbit coupling, so its gap with that may be too wide."]}, "run_times": {"this_property": ["Our DFT code, r²SCAN+rVV10 single point with Bader charges (40 atoms, 32 k-points): 59 s on 16 vCPUs (AMD EPYC)."]}}